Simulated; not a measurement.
{"formula": "C17H14BrFO2S", "space_group": "P-1", "property": "effective masses", "method": {"name": "r²SCAN+rVV10 without spin–orbit coupling or phonons, as the bare bands' conductivity masses, averaged over each edge's carriers at 300 K", "program": "The DFT code and BoltzTraP2 26.3.1"}, "notes": ["A carrier's mass is the harmonic mean over directions.", "The distance to the next band is the least at one k-point, among the states within 0.1 eV of the edge.", "Values are capped at 50 mₑ. A heavier mass is only rough, and the interpolation's noise can make it far too light.", "Coordinates of k are in the reciprocal axes of the conventional cell.", "The remaining notes are on the crystal's structure and ground state.", "In a crystal of molecules, the gap in r²SCAN+rVV10 was typically 35 to 45% narrower than by G₀W₀ in our tests."], "structure": {"cell": {"a": 7.416, "b": 8.271, "c": 12.86, "alpha": 72.12, "beta": 84.38, "gamma": 73.58}, "sites": [["C", "2i", 0.0592, 0.2844, 0.44], ["C", "2i", 0.0671, 0.413, 0.6537], ["C", "2i", 0.089, 0.446, 0.3823], ["C", "2i", 0.111, 0.0652, 0.2202], ["C", "2i", 0.1176, 0.7434, 0.5376], ["C", "2i", 0.1841, 0.0909, 0.1052], ["C", "2i", 0.211, 0.9575, 0.0558], ["C", "2i", 0.2281, 0.2484, 0.0443], ["C", "2i", 0.2469, 0.4373, 0.6328], ["C", "2i", 0.2727, 0.6014, 0.575], ["C", "2i", 0.276, 0.9911, 0.9492], ["C", "2i", 0.2984, 0.2829, 0.9375], ["C", "2i", 0.3189, 0.148, 0.8891], ["C", "2i", 0.3489, 0.4502, 0.8784], ["C", "2i", 0.372, 0.9575, 0.7879], ["C", "2i", 0.3812, 0.1225, 0.7835], ["C", "2i", 0.4113, 0.8592, 0.7065], ["H", "2i", 0.0192, 0.8335, 0.7763], ["H", "2i", 0.0475, 0.2845, 0.6979], ["H", "2i", 0.0868, 0.9351, 0.2538], ["H", "2i", 0.1343, 0.8718, 0.4908], ["H", "2i", 0.1824, 0.8326, 0.0998], ["H", "2i", 0.2108, 0.0769, 0.273], ["H", "2i", 0.2295, 0.4637, 0.3672], ["H", "2i", 0.223, 0.5551, 0.8451], ["H", "2i", 0.2809, 0.8465, 0.6811], ["H", "2i", 0.4136, 0.6181, 0.5599], ["H", "2i", 0.4119, 0.4955, 0.9334], ["H", "2i", 0.4475, 0.4328, 0.8116], ["H", "2i", 0.4796, 0.9275, 0.6343], ["H", "2i", 0.499, 0.2734, 0.2587], ["O", "2i", 0.3081, 0.8761, 0.8875], ["O", "2i", 0.3929, 0.6704, 0.316], ["S", "2i", 0.4558, 0.2565, 0.6628], ["Br", "2i", 0.1847, 0.4306, 0.1134], ["F", "2i", 0.2107, 0.147, 0.478]], "relaxed_in": "r²SCAN+rVV10", "starting_structure": "a measured one from the Crystallography Open Database"}, "values": {"electron_mass_mₑ": 4.1, "electron_masses_by_direction_mₑ": {"at 7° from [111]": 2.9, "at 18° from [1−10]": 4.0, "at 6° from [11−1]": 7.2}, "electron_density_of_states_mass_mₑ": 5.1, "effective_density_of_conduction_states_at_300_K_per_cm3": 2.9e+20, "conduction_bottom_at": "zone-boundary point k = (0.5, 0, 0.5)", "distance_to_the_next_conduction_band_eV": 0.01, "hole_mass_mₑ": 4.9, "hole_masses_by_direction_mₑ": {"at 18° from [110]": 3.1, "at 11° from [1−10]": 3.6, "normal to the ab plane": "over 50"}, "hole_density_of_states_mass_mₑ": 4.5, "effective_density_of_valence_states_at_300_K_per_cm3": 2.4e+20, "valence_top_at": "zone-boundary point k = (0.5, 0.5, 0.5)", "distance_to_the_next_valence_band_eV": 0.0}, "ground_state": {"method": "r²SCAN+rVV10", "program": "dft", "energy_above_hull_meV_per_atom": 232, "magnetic_order": "none"}, "notes_on_the_results": {"notes": ["Holes, whose edge lies at the zone-boundary point k = (0.5, 0.5, 0.5): 3.09 mₑ at 18° from [110], 3.59 at 11° from [1−10] and 120 normal to the ab plane, with a harmonic mean of 4.91. Their density-of-states mass, with all bands and valleys, is 4.47 mₑ. At the edge's own wavevector, the next band lies 0.08 eV lower. Among the states within 0.1 eV of the edge, that vertical distance falls to zero.", "The remaining notes are on the crystal's structure and ground state.", "Its volume ends 5% smaller than in the measured structure from which it began. The calculation leaves out thermal and zero-point expansion."], "on_the_method": {"known_error": "We have no test on crystals of molecules or on bands as narrow as its electrons' and holes', whose masses depend strongly on the functional, and whose real carriers often hop as small polarons."}}, "run_times": {"this_property": ["r²SCAN+rVV10 single point with band energies, 5 runs (72 atoms, 18 k-points): from 60 s (bands at 46 k-points) to 2.4 min (bands at 320 k-points) on 16 vCPUs (Intel Xeon), summing to 8.2 min.", "BoltzTraP2, band interpolation and Boltzmann transport (72 atoms, 12 bands, 572 irreducible k-points): 7 s on 4 vCPUs (AMD EPYC).", "Together these used 2.2 vCPU-hours."]}}